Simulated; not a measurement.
{"formula": "Li2CaHfF8", "space_group": "I-4", "property": "lattice thermal conductivity", "of": {"temperature_K": 300}, "method": {"name": "the phonons' Boltzmann equation with three-phonon, four-phonon and isotope scattering, and wave-like tunnelling between branches, on forces from r²SCAN", "program": "The DFT code, phono3py 4.13 and FourPhonon 1.3, with our own scripts for the force constants", "known_error": "In our test of r²SCAN near 300 K on 44 crystals that are bonded in three dimensions, it lay typically 13% above single crystals' measured values and 50% above polycrystals', and one in ten was off by a factor of 2."}, "notes": ["The conductivity is a mean over directions, for the perfect lattice as it is at 0 K, whether or not that survives to this temperature.", "The force constants were fitted to the forces in 118 randomly displaced supercells, with Born charges found by perturbation theory with r²SCAN.", "The strongest bonds set the cubic forces' share, which says little of a loosely held atom.", "The carriers' medians are weighted by the heat that each mode carries, and that of the free path needn't be the product of the other two. These medians follow whichever modes still carry the heat, so more scattering can raise them.", "Branches are counted from the lowest at each wavevector.", "The phonons' mesh has 810 wavevectors, and a listed mode's share of the heat is that of all its equivalent wavevectors together. The modes nearest Γ also stand for the longer waves that the mesh misses, so their shares, and those of the lowest frequencies, depend on the mesh.", "Tunnelling between branches is in the conductivity, and is left out of the shares of the heat and of the medians.", "An element's sites are numbered in the order in which the structure lists them.", "Wavevectors q are in the reciprocal axes of the conventional cell.", "The values leave out spin–orbit coupling.", "The remaining notes are on the crystal's structure and ground state.", "The gap of a halide in r²SCAN is typically 25 to 35% too narrow, by our tests."], "values": {"conductivity_W_per_m_K": 3.9, "conductivity_by_axis_W_per_m_K": {"a": 3.8, "b": 3.8, "c": 4.2}, "isotopically_pure_conductivity_W_per_m_K": 4.0, "conductivity_in_100_nm_grains_W_per_m_K": 2.8, "conductivity_by_axis_within_one_100_nm_grain_W_per_m_K": {"a": 2.8, "b": 2.8, "c": 2.9}, "frequency_below_which_heat_is_carried_in_100_nm_grains_cm-1": {"50%": 58, "90%": 212}, "percent_of_heat_by_the_lowest_three_branches_in_100_nm_grains": 78, "lattice_thermal_diffusivity_mm2_per_s": 1.3, "isochoric_heat_capacity_MJ_per_m3_K": 3.01, "heat_carriers": {"median_free_path_nm": 35, "median_speed_km_per_s": 2.5, "median_lifetime_ps": 13, "percent_of_heat_capacity_that_carries_half_the_heat": 0.52}, "frequency_below_which_heat_is_carried_cm-1": {"50%": 48, "90%": 163}, "percent_of_heat_by_frequency_cm-1": {"0 to 50": 53, "50 to 100": 33, "100 to 150": 4, "150 to 200": 3, "200 to 250": 2, "250 to 300": 1, "over 300": 5}, "percent_of_heat_by_branch": {"1": 29, "2": 31, "3": 25, "4": 1, "5": 2, "6": 1, "7 to 36": 11}, "modes_that_carry_the_most_heat": [{"branch": 3, "at": "q = (1/9, 0, 0)", "equivalent_wavevectors": 4, "frequency_cm-1": 37, "speed_km_per_s": 4.9, "lifetime_ps": 26, "percent_of_heat": 5.2}, {"branch": 3, "at": "q = (1/9, 0, 1/5)", "equivalent_wavevectors": 8, "frequency_cm-1": 50, "speed_km_per_s": 4.8, "lifetime_ps": 14, "percent_of_heat": 4.4}, {"branch": 2, "at": "q = (1/9, 0, 1/5)", "equivalent_wavevectors": 8, "frequency_cm-1": 28, "speed_km_per_s": 2.8, "lifetime_ps": 40, "percent_of_heat": 4.2}, {"branch": 1, "at": "q = (1/9, 0, 0)", "equivalent_wavevectors": 4, "frequency_cm-1": 14, "speed_km_per_s": 2.7, "lifetime_ps": 65, "percent_of_heat": 4.1}, {"branch": 2, "at": "q = (1/9, 0, 0)", "equivalent_wavevectors": 4, "frequency_cm-1": 21, "speed_km_per_s": 2.8, "lifetime_ps": 56, "percent_of_heat": 3.8}, {"branch": 3, "at": "q = (0, 0, 1/5)", "equivalent_wavevectors": 2, "frequency_cm-1": 36, "speed_km_per_s": 5.5, "lifetime_ps": 30, "percent_of_heat": 3.2}, {"branch": 1, "at": "q = (1/9, 0, 1/5)", "equivalent_wavevectors": 8, "frequency_cm-1": 22, "speed_km_per_s": 2.5, "lifetime_ps": 35, "percent_of_heat": 3.0}, {"branch": 1, "at": "q = (1/9, 1/9, 0)", "equivalent_wavevectors": 4, "frequency_cm-1": 28, "speed_km_per_s": 3.4, "lifetime_ps": 32, "percent_of_heat": 2.5}], "heat_capacity_weighted_anharmonic_linewidth_percent_of_frequency": 2.7, "cubic_forces_at_classical_thermal_displacements_percent_of_harmonic": 18, "four_phonon_percent_of_heat_carrying_phonons_scattering": 7, "tunnelling_percent_of_conductivity": 12}, "structure": {"cell": {"a": 5.089, "c": 10.495}, "sites": [["Li", "2a", 0, 0, 0], ["Li", "2c", 0, 0.5, 0.25], ["Ca", "2b", 0, 0, 0.5], ["Hf", "2d", 0, 0.5, 0.75], ["F", "8g", 0.1468, 0.2874, 0.9112], ["F", "8g", 0.1843, 0.7856, 0.3203]], "relaxed_in": "r²SCAN", "starting_structure": "a measured one from the Crystallography Open Database"}, "ground_state": {"method": "r²SCAN", "program": "dft", "energy_above_hull_meV_per_atom": 0, "magnetic_order": "none"}, "notes_on_the_results": {"notes": ["The conductivity would be 7% higher without four-phonon scattering, and unchanged in the relaxation-time approximation.", "Our own correction for the longest sound waves, which phono3py's mesh samples poorly, gives 14% of the conductivity.", "The grains' walls are taken to scatter every phonon. The conductivity in grains includes 0.49 W/(m K) of tunnelling, which was calculated again with the walls' scattering added to the modes' widths. The values by axis within one grain include tunnelling.", "Tunnelling isn't calculated again for the mean values without four-phonon scattering and with one isotope of each element, but is held at 0.49 W/(m K).", "By the fitted force constants, the lowest optical mode at Γ is 120 cm⁻¹, with 88% of its kinetic energy on F (60% on F1 and 28% on F2); and the lowest mode of the waves that double the cell, at q = (1/2, 0, 1/2), is 54 cm⁻¹, moving the atoms mostly perpendicular to c, with 46% of its kinetic energy on Hf and 46% on F (28% on F1 and 18% on F2). A mode can be low because its atoms are heavy, so these shares needn't show which atom is held most loosely.", "A separate calculation of its harmonic spectrum, by frozen waves, found no imaginary mode at its own wavevectors."]}, "run_times": {"this_property": ["Drawing of randomly displaced supercells: 2 s on 4 vCPUs (AMD EPYC).", "r²SCAN single point, 24 runs (60 atoms): from 7 s (2×2×2 k-mesh) to 13 s (12 k-points) on 16 vCPUs (AMD EPYC), summing to 3.6 min.", "r²SCAN single point, 98 runs: from 6 s (48 atoms, 4 k-points) to 22 s (48 atoms, 2×2×2 k-mesh) on 4 vCPUs (AMD EPYC), summing to 25 min.", "r²SCAN DFPT permittivity and Born charges with their ground state (12 atoms, 75 k-points, further k-points of its own for the field's response): 7 s on 16 vCPUs (AMD EPYC).", "phono3py and FourPhonon, phonon Boltzmann transport with three-phonon scattering and randomly sampled four-phonon processes, after a fit of force constants to given forces (12 atoms, 810 three-phonon q-points): 5.5 min on 16 vCPUs (AMD EPYC).", "Together these used 4.1 vCPU-hours."]}}